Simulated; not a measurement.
{"formula": "Ni2IrPdSi2", "space_group": "P4mm", "property": "Bader charges", "method": {"name": "r²SCAN, with Bader's analysis of the density", "program": "our DFT code", "known_error": "In our tests on over 100 crystals, our DFT code's and VASP's mean charges of an element differed by 0.01 e in the median, and by about 0.3 e at most, in perchlorates, where our DFT code's match a calculation with all the electrons."}, "notes": ["A Bader charge is not an oxidation state: in a salt it's usually smaller, and in an alloy it also counts how the atoms share the space.", "Our own script averages the atoms' charges, and gives any maximum of the density on a bond between two like atoms of a non-metal or metalloid to those atoms.", "Electrons between the atoms, as in an electride, count as an atom's unless the density has a maximum there.", "The values leave out spin–orbit coupling."], "values": {"mean_charges_e": {"Ni": -0.24, "Ir": -0.87, "Pd": -0.35, "Si": 0.85}, "mean_basin_volumes_Å3": {"Ni": 10.6, "Ir": 18.4, "Pd": 15.4, "Si": 9.5}}, "structure": {"cell": {"a": 3.497, "c": 6.052}, "sites": [["Ni", "2c", 0.5, 0, 0], ["Ir", "1a", 0, 0, 0.3596], ["Pd", "1b", 0.5, 0.5, 0.6378], ["Si", "1a", 0, 0, 0.7519], ["Si", "1b", 0.5, 0.5, 0.248]], "relaxed_in": "r²SCAN", "starting_structure": "a calculated one from the Open Quantum Materials Database"}, "ground_state": {"method": "r²SCAN", "program": "our DFT code", "energy_above_hull_meV_per_atom": 18, "magnetic_order": "none"}, "run_times": {"this_property": ["Our DFT code, r²SCAN single point with Bader charges (6 atoms, 1,152 k-points): 31 s on 4 vCPUs (AMD EPYC)."]}}